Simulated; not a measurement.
{"formula": "CaAgAu4", "space_group": "F-43m", "property": "plasma frequency and Fermi velocity", "method": {"name": "r²SCAN", "program": "The DFT code and BoltzTraP2 26.3.1", "known_error": "In our tests on 28 metals, its plasma frequencies missed the measured ones by 13% in the median and were mostly too high, most of all in the magnets Fe and FeSn, at 1.7 and 2.6 times the measured."}, "notes": ["BoltzTraP2 interpolated the bands from 969 irreducible k-points. The sums over the Fermi surface are at 300 K, without spin–orbit coupling. The plasma frequency is Drude's, unscreened. All electrons are taken to have one mean free path λ, which isn't calculated. Correlations that make electrons heavier are left out."], "structure": {"cell": {"a": 7.805}, "sites": [["Ca", "4a", 0, 0, 0], ["Ag", "4c", 0.25, 0.25, 0.25], ["Au", "16e", 0.6246, 0.6246, 0.6246]], "relaxed_in": "r²SCAN", "starting_structure": "a calculated one from the Open Quantum Materials Database"}, "values": {"plasma_frequency_eV": 5.01, "rms_fermi_velocity_1e5_m_per_s": 8.42, "resistivity_times_mean_free_path_1e-16_ohm_m2": 17.5}, "ground_state": {"method": "r²SCAN", "program": "dft", "energy_above_hull_meV_per_atom": 12, "magnetic_order": "none"}, "notes_on_the_results": {"notes": ["On their own k-mesh, these sums have 0.27 states per eV and atom at the Fermi level."]}, "run_times": {"this_property": ["r²SCAN single point with band energies, 7 runs (6 atoms, 7×7×7 k-mesh): from 8 s (bands at 35 k-points) to 55 s (bands at 320 k-points) on 4 vCPUs (AMD EPYC), summing to 3.8 min.", "r²SCAN single point with band energies, 2 runs (6 atoms, 7×7×7 k-mesh): 13 s (bands at 413 k-points) and 21 s (bands at 969 k-points) on 16 vCPUs (AMD EPYC).", "BoltzTraP2, band interpolation and Boltzmann transport, 5 runs (6 atoms, 4 bands): from 7 s (165 irreducible k-points) to 19 s (969 irreducible k-points) on 4 vCPUs (AMD EPYC), summing to 60 s.", "Together these used 28 vCPU-minutes."]}}